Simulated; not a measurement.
{"formula": "Cs2Y2USe6", "space_group": "C2/m", "property": "magnetic ordering temperature, exchange couplings and magnons", "method": {"name": "r²SCAN+rVV10 fit to collinear orders' energies, with a classical Monte Carlo", "program": "The DFT code and UppASD 6.0.2", "known_error": "Our tests had too few crystals with such spins to give its error."}, "notes": ["These values belong to the calculated collinear order, which may well not be the real one, and another order would have others.", "The couplings are from the energies of collinear orders, with the relaxed crystal held. 10 runs were made, in cells of up to 22 atoms. The k-meshes have 24 to 30 points.", "The Curie–Weiss temperature is much rougher than an ordering temperature, and can have the wrong sign where couplings compete.", "With the same couplings, quantum spins S would have mean-field and Curie–Weiss temperatures (S + 1)/S times as large as these classical ones.", "The remaining notes are on the crystal's structure and ground state.", "A partly filled 5f shell has several states in r²SCAN, and a calculation can end in one that is up to 0.1 eV per atom above the lowest, with another gap and another ranking of the magnetic orders.", "The ground state's moments on uranium are the spins alone, without the orbital moments that spin–orbit coupling brings. The real moments on uranium, and their order, may be quite different, or they may vanish.", "r²SCAN puts the filled 5f levels of uranium too high and the empty ones too low, so the real gap may be much wider than r²SCAN's.", "r²SCAN+rVV10 can choose the wrong magnetic order, or give one to a crystal that really has none."], "caution": "Some of these results are doubtful; see the notes after them.", "values": {"neel_temperature_K": null}, "structure": {"cell": {"a": 7.19, "b": 12.467, "c": 8.833, "beta": 105.95}, "sites": [["Cs", "4g", 0, 0.1677, 0], ["Y", "4h", 0, 0.3332, 0.5], ["U", "2c", 0, 0, 0.5], ["Se", "4i", 0.2685, 0, 0.3154], ["Se", "8j", 0.2279, 0.165, 0.685]], "relaxed_in": "r²SCAN+rVV10", "starting_structure": "a calculated one from the Alexandria database"}, "ground_state": {"method": "r²SCAN+rVV10", "program": "dft", "energy_above_hull_meV_per_atom": 0, "magnetic_order": "antiferromagnetic", "kind_of_order_is_decided_in_this_method": false}, "notes_on_the_results": {"notes": ["Because of the f moments of U, none of the figures below is given as a value.", "They are fitted to E = −Σ J e·e over pairs of unit vectors, so a positive J favours parallel spins. There are 3 couplings, out to 8.8 Å, which take in those of longer bonds. Of the couplings, 1 is too small to tell from none, and taken as none. The fit misses the energies by 0.02 meV per spin, where those energies span 0.56 meV per spin. So large a misfit could hide weak couplings that matter, so the results are rough. The spins are U 2.0 μB, by the orders' net moments. Spin–orbit coupling is left out, and the functional describes the f moments of U badly, so what follows may be far from the truth.", "The chief couplings in meV, each with the first atom's number of such neighbours and how their spins lie: U–U −0.14 (2 at 7.19 Å, opposed), −0.13 (4 at 7.19 Å, half opposed).", "All of one atom's couplings add up to: U +0.28 meV. In such a sum each counts as positive where it favours this order. In the model, parallel spins lie 0.54 meV per spin above this order, with the structure held.", "Cooled in UppASD, the model ends in a spiral or canted state, 0.06 meV per spin below this order. That gain is 28.9% of the cooled state's energy. In that state the U–U pairs at 7.19 Å that are parallel in this order have a mean cosine of −0.50, and the U–U pairs at 7.19 Å that are opposed in this order have a mean cosine of −0.50.", "In a classical Monte Carlo (UppASD) the cooled state orders at 0.45 K, against 1.5 K in mean field. That state isn't the collinear order that was calculated. In one direction its order has next to no stiffness, since its layers or chains are hardly coupled or since couplings cancel, and a lone layer or chain of such spins never quite orders. So the Monte Carlo's figure is only an estimate: the temperature at which the order spreads across the finite sample that was simulated, or across one of its layers. Whether and where the real crystal orders would depend on its anisotropy and on quantum fluctuations, which are left out. The Curie–Weiss temperature is −3.1 K for these classical spins.", "The remaining notes are on the crystal's structure and ground state.", "The magnetic order is undecided, since the lowest states are too close to rank with confidence. The spins lie 7.2 Å or more apart and hardly couple, so they would be paramagnetic at all but the lowest temperatures.", "The gap depends on the order: in r²SCAN+rVV10 and on the same k-points, another state, with a net moment of 2.0 μB per formula unit, has a gap that is 0.07 eV narrower."]}, "run_times": {"this_property": ["r²SCAN+rVV10 single point, 10 runs (22 atoms, spin-polarised): from 22 s to 67 s (both of those: 30 k-points) on 16 vCPUs, summing to 7.1 min.", "UppASD, classical Heisenberg Monte Carlo temperature scan with the model's ground state (2 spins and 6 couplings per cell, supercells of some thousands of spins): 36 s on 16 vCPUs (Intel Xeon).", "Together these used 2.1 vCPU-hours."]}}